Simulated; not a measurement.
{"formula": "Rb4KReO6", "space_group": "C2/m", "property": "refractive index and optical absorption", "method": {"name": "r²SCAN by independent particles, moved to HSE06's gap, without excitons, local fields, phonons or spin–orbit coupling", "program": "dft", "known_error": "In our tests on 54 crystals with direct gaps over 1.2 eV, it missed the refractive index measured below the gap by 3% on average, while Abbe numbers were about a quarter too high, and absorption near the edge was often only half the measured."}, "notes": ["If p, d or f levels of Re form a band edge, spin–orbit coupling mixes them, which can brighten a weak or forbidden transition, though not one that parity forbids, and can shrink the spread between polarisations.", "The onsets share the error of HSE06's gap. In our tests on 25 oxides of early transition metals to which it gave 2 to 4 eV, HSE06 missed the measured gap, mostly an edge of absorption, by 0.4 eV on average, and was usually too wide.", "Coordinates of k are in the reciprocal axes of the conventional cell.", "The remaining notes are on the crystal's structure and ground state.", "The gap in r²SCAN is typically 20 to 30% too narrow, by our tests."], "caution": "Some of these results are doubtful; see the notes after them.", "values": {"refractive_index_at_long_wavelengths": 1.92, "electronic_permittivity": 3.68, "refractive_index_at_589_nm": 1.99, "refractive_index_at_589_nm_by_polarisation": {"along b": 1.99, "nearly perpendicular to the bc plane": 1.99, "at 8° from c": 2.0}, "birefringence_at_long_wavelengths": 0.015, "birefringence_at_589_nm": 0.017, "abbe_number": 16, "onset_of_direct_absorption_at_1_per_μm_eV": 4.02, "onset_above_band_gap_eV": 0.31, "onset_of_direct_absorption_at_10_per_μm_eV": 4.35, "direct_absorption_at_589_nm_per_μm": 0, "efficiency_of_an_ideal_solar_cell_0.5_μm_thick_by_direct_absorption_percent": 0.0}, "structure": {"cell": {"a": 6.609, "b": 11.369, "c": 6.394, "beta": 112.99}, "sites": [["Rb", "4g", 0, 0.3304, 0], ["Rb", "4h", 0, 0.1664, 0.5], ["K", "2a", 0, 0, 0], ["Re", "2d", 0, 0.5, 0.5], ["O", "4i", 0.3308, 0, 0.6796], ["O", "8j", 0.186, 0.3821, 0.691]], "relaxed_in": "r²SCAN", "starting_structure": "a calculated one from the Open Quantum Materials Database"}, "ground_state": {"method": "r²SCAN", "program": "dft", "energy_above_hull_meV_per_atom": 3, "magnetic_order": "none"}, "notes_on_the_results": {"notes": ["Every transition is moved up by 0.97 eV, which makes the least direct gap 3.75 eV, as in HSE06. The band gap in HSE06 is 3.71 eV, and without phonons nothing is absorbed between the two.", "The transition across r²SCAN's least direct gap, at the zone-boundary point k = (0, 1, 0), is forbidden or nearly so: its Kane energy 2|p|²/m is under 0.01 eV. The first transition at that point whose mean Kane energy is 1 eV or more lies 0.54 eV higher.", "Some polarisation reaches 1 per μm at 3.97 eV, and at 4.08 eV all of them do, a spread of 0.11 eV. The first polarisation lies along b and the last at 40° from c, 90° apart.", "Up to 11 eV, the mean ε₂, smoothed by 0.1 eV, has peaks of 11 at 4.8 eV, 3.0 at 6.2 eV and 2.5 at 9.5 eV.", "Spin–orbit coupling, which is left out, narrows the least direct gap by 0.06 eV, and may move the onsets by as much."]}, "run_times": {"this_property": ["HSE06 single point with band energies (12 atoms, 40 k-points, bands at 4 k-points): 12 s on 16 vCPUs (Intel Xeon).", "r²SCAN single point with independent-particle optics (12 atoms, 100 k-points, 97 bands, k·p interpolation between the k-points): 39 s on 4 vCPUs (AMD EPYC).", "r²SCAN single point with independent-particle optics (12 atoms, 100 k-points, 1 k-point for the optics, 27 empty bands): 28 s on 4 vCPUs (Intel Xeon).", "Together these used 7.7 vCPU-minutes."]}}